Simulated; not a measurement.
{"formula": "VFeSi2", "space_group": "Immm", "property": "altermagnetism and spin splitting", "method": {"name": "r²SCAN", "program": "dft", "known_error": "Its classing of a given order agreed with a second analysis for all 137 antiferromagnets in our tests, so it is as sure as the calculated order and structure."}, "notes": ["The remaining notes are on the crystal's structure and ground state.", "r²SCAN puts the magnetic metals Cr, Fe and Co too low in energy beside many of their compounds, so one that has been made can seem unstable, most of all where that element is among its competing phases.", "r²SCAN can give a metal moments that are too large, or that the real one lacks, and can choose the wrong order."], "caution": "The crystal's structure or ground state is in some doubt; see the notes after the results.", "structure": {"cell": {"a": 4.839, "b": 7.489, "c": 15.959}, "sites": [["V", "4i", 0, 0, 0.1398], ["V", "8l", 0, 0.2611, 0.4098], ["Fe", "4g", 0, 0.2483, 0], ["Fe", "8k", 0.25, 0.25, 0.25], ["Si", "4e", 0.2603, 0, 0], ["Si", "4f", 0.2599, 0.5, 0], ["Si", "4i", 0, 0, 0.3029], ["Si", "4j", 0.5, 0, 0.203], ["Si", "8l", 0, 0.3448, 0.1336]], "relaxed_in": "r²SCAN", "starting_structure": "a calculated one from the Alexandria database"}, "values": {"is_altermagnet": false, "largest_spin_moment_within_a_sphere_μB": 1.6, "best_other_order_less_best_altermagnet_meV_per_magnetic_atom": -67}, "ground_state": {"method": "r²SCAN", "program": "dft", "energy_above_hull_meV_per_atom": 35, "magnetic_order": "antiferromagnetic", "kind_of_order_is_decided_in_this_method": false}, "notes_on_the_results": {"notes": ["In the calculated order, spins are parallel out to 2.82 Å, and opposed in half of the Fe2–V1 pairs at 2.84 Å and in none of the V2–V2 pairs at 2.88 Å. An element's sites are numbered as they come in the structure. The real crystal's pattern can be another.", "It isn't an altermagnet, since a translation takes one spin's atoms to the other's, which makes the two spins' bands the same at every k-point. Of the orders that were searched, the best altermagnet lies 67 meV per magnetic atom higher. That compares the best order of each sort on the structure and k-points of the search's rougher runs, and so leaves out what each gains by relaxing.", "The remaining notes are on the crystal's structure and ground state.", "The magnetic order is undecided, since the lowest states are too close to rank with confidence.", "In its magnetic order, a distortion strains the crystal by up to 0.2% and shifts atoms by up to 0.01 Å, which is averaged out in the structure that is given."]}}